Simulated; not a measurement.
{"material": "amorphous SiO₂/largely crystalline HfO₂ with an oxide layer of 75% Sr and 25% Ta", "family": "dipole layers between amorphous silica and largely crystalline hafnia", "design": {"dopant": "Sr", "codopant": "Ta", "share": 25}, "added_cations_1e14_per_cm2": {"Sr": 5.44, "Ta": 1.81}, "method": "Learned potentials made this structure. NEP89 quenched the two films, and PET-MAD relaxed them, and then, with every mass set to 25 u, melted the middle of the stack at 5000 K, held it at 3200 K for 4.5 ps, cooled it to 1400 K in 9 ps and then to 100 K, and relaxed it. r²SCAN at 500 eV (PAW, Γ point, dipole correction) then relaxed it for up to 12 steps, towards 0.12 eV/Å. Atoms tagged 0 stayed where the potentials put them, and those tagged 2 moved as one body. The undoped stacks' and crystalline oxides' values were calculated beforehand in the DFT code, with the same PAW files. A threshold shift is the vacuum step of a blank, which is the same stack with a layer of HfO₂, less this stack's.", "check_against_measurements": "This method missed its check: for six elements, differences between mean shifts were 0.32 V off, where 0.25 was allowed and predicting no change gives 0.44. That supports a large change's direction, and not its size. The other quantities are unchecked. Measured with Sr alone, in other stacks: the most negative of five caps of unknown dose (Kirsch et al., Applied Physics Letters, 2008), whose shifts were 0.25 to 0.6 V in size (Sivasubramani et al., VLSI Symposium 2007).", "limits": "There is no silicon channel, gate metal or fixed charge, and the layer was put at the interface by hand. The potentials have no explicit long-range electrostatics. PET-MAD's energies favour large dipoles more than r²SCAN's do, so it probably exaggerates differences between layers. The slab's free faces can set its gap. The melt's height is fixed by an assumed volume for each oxide, which the added thickness mostly repeats.", "note": "This is one small glass. Its step scatters from glass to glass by 0.6 to 1.2 V, depending on the layer, so only the mean of many is a prediction. A state's shares are as the DFT code divides it among the atoms, and another division would give other shares.", "zero_of_the_shifts": "The blank only adds HfO₂ to HfO₂, which should shift nothing, yet its vacuum step lies 0.26 ± 0.05 V from that of the stack with no layer, for an unknown cause. So the zero of these shifts is unsure by about that much, and those from the blank were mostly more negative than the measured ones.", "threshold_shift_of_all_cells_V": {"mean": -0.908, "standard_error": 0.078, "cells": 128, "mean_from_the_stack_with_no_layer": -0.643}, "r2SCAN": {"vacuum_step_hafnia_less_silica_eV": 0.141, "slab_gap_eV": 3.945, "highest_filled_state_shares": {"O": 0.94, "Si": 0.0, "Hf": 0.05, "Ta": 0.0, "Sr": 0.01}, "lowest_empty_state_shares": {"O": 0.57, "Si": 0.14, "Hf": 0.04, "Ta": 0.2, "Sr": 0.04}, "threshold_shift_V": -1.53, "largest_force_left_eV_per_angstrom": 0.61, "dopants": {"Sr": {"effective_coordination_number": 5.01, "oxygen_bond_angstrom": 2.481, "share_of_its_oxygens_on_Si": 0.61, "share_of_its_oxygens_on_Hf": 0.35}, "Ta": {"effective_coordination_number": 5.1, "oxygen_bond_angstrom": 1.956, "share_of_its_oxygens_on_Si": 0.33, "share_of_its_oxygens_on_Hf": 0.5}}, "Si_O_Si_bridges": 42, "oxygens_on_one_Si": 13, "O_O_bonds": 0}, "structure_from_the_learned_potentials": {"cell_angstrom": [10.5, 10.5, 29.0], "elements": "O O O Si O O Si Si O O O O O O Si O O Si Si O O O Si O O Si Si Si Si O O O Si Si O O O O O O O O O Si O Si O O O O O O Si Si Si O Si O Si O Si O O Si O Si Si O O O O O O O Hf O O O Hf O O O Hf O O O O Hf Hf Hf O Hf Hf Hf O Hf Hf O Hf O Hf Hf O O O Hf Hf O O O O O Hf O O O Hf O O O Hf Hf O Hf O Hf Hf O O O O O O O O O Hf O O O O O O O O Ta Sr Sr Sr O O Sr Sr O Ta O O O O Sr O O O", "tags": "0010101110110011100001100000111101010111100011001100110001111111000011002121222112111212221121211121112122122111121222122221211111122211222212121111111111111111111", "positions_angstrom": [[1.993, 1.491, 8.739], [4.124, 2.274, 7.342], [10.418, 8.993, 13.212], [9.264, 4.665, 5.818], [4.256, 6.328, 13.555], [5.684, 2.677, 5.311], [6.194, 9.784, 8.684], [3.301, 2.962, 11.344], [0.093, 1.662, 10.884], [8.797, 4.752, 7.373], [1.712, 5.148, 19.47], [6.069, 7.948, 12.127], [2.145, 7.383, 7.802], [10.11, 0.345, 8.495], [6.393, 4.473, 10.791], [3.987, 7.969, 10.908], [3.395, 3.401, 9.723], [0.971, 0.713, 7.732], [4.201, 2.12, 5.736], [4.209, 0.537, 5.374], [8.827, 8.846, 5.828], [6.34, 2.809, 10.725], [9.485, 1.466, 9.692], [0.707, 1.694, 6.449], [6.186, 9.282, 5.807], [2.077, 8.446, 6.57], [9.853, 7.606, 6.137], [4.667, 9.713, 6.195], [6.72, 1.209, 10.948], [2.621, 9.358, 12.479], [9.784, 3.907, 12.124], [7.02, 4.752, 9.291], [0.854, 7.152, 8.767], [8.86, 5.22, 12.473], [7.365, 2.613, 7.442], [4.376, 3.737, 12.315], [4.688, 10.034, 7.784], [5.824, 0.36, 9.828], [0.853, 5.844, 9.738], [0.638, 8.181, 10.053], [6.592, 0.609, 12.402], [10.065, 7.369, 7.764], [2.804, 2.816, 5.163], [7.881, 3.848, 8.359], [8.212, 0.79, 10.389], [9.209, 9.448, 16.286], [1.689, 9.894, 7.174], [1.978, 3.761, 7.44], [9.342, 6.408, 11.381], [5.426, 5.81, 10.652], [3.549, 8.567, 5.894], [7.71, 10.076, 7.831], [9.96, 1.722, 15.077], [0.356, 6.803, 11.012], [2.926, 2.761, 8.309], [8.186, 3.61, 5.145], [1.425, 3.113, 6.055], [6.161, 8.27, 9.356], [0.333, 2.684, 12.157], [7.916, 8.657, 15.844], [5.501, 7.443, 10.666], [7.324, 4.814, 12.072], [9.065, 5.777, 13.919], [1.382, 8.474, 13.108], [9.304, 6.249, 5.401], [7.235, 2.443, 5.819], [7.643, 9.903, 6.22], [7.726, 0.898, 5.529], [9.045, 2.944, 9.185], [3.538, 1.391, 11.436], [0.268, 4.088, 5.484], [0.856, 7.983, 5.586], [8.29, 4.84, 23.803], [7.095, 8.102, 19.323], [1.746, 3.087, 23.427], [9.706, 6.486, 18.382], [8.288, 1.341, 23.798], [0.274, 10.088, 22.041], [9.66, 8.337, 22.328], [3.885, 2.738, 17.921], [5.696, 2.726, 14.813], [0.272, 3.089, 22.039], [4.704, 4.495, 14.227], [0.534, 1.799, 16.312], [9.466, 4.743, 20.238], [2.997, 10.095, 21.843], [9.449, 8.504, 20.167], [1.746, 10.088, 23.429], [1.746, 6.587, 23.422], [6.997, 6.588, 23.43], [4.892, 9.101, 14.376], [2.936, 3.135, 19.735], [4.412, 8.34, 22.325], [2.84, 10.012, 19.716], [3.04, 8.34, 23.795], [7.858, 10.063, 19.595], [7.905, 3.148, 19.661], [3.123, 1.155, 15.59], [6.993, 3.087, 23.427], [9.422, 3.122, 18.292], [5.381, 1.291, 18.501], [0.231, 1.334, 18.592], [0.598, 1.339, 23.855], [4.134, 4.785, 20.183], [3.041, 4.837, 23.793], [9.66, 1.338, 22.327], [0.126, 8.371, 18.549], [5.849, 8.342, 23.855], [5.522, 3.087, 22.037], [0.054, 8.497, 16.442], [6.634, 10.328, 18.026], [0.662, 4.857, 16.737], [2.47, 2.726, 16.411], [2.999, 6.59, 21.839], [3.72, 7.121, 17.751], [5.525, 6.59, 22.041], [4.408, 1.337, 22.327], [0.599, 4.841, 23.853], [7.037, 4.939, 19.43], [8.248, 10.088, 21.844], [6.996, 10.088, 23.427], [9.658, 4.838, 22.328], [8.291, 8.338, 23.801], [7.055, 3.472, 15.961], [0.6, 8.335, 23.854], [3.295, 6.656, 19.562], [8.142, 6.499, 19.795], [9.25, 10.045, 17.914], [4.179, 8.398, 20.26], [1.683, 1.313, 20.008], [6.83, 1.394, 19.998], [8.247, 6.588, 21.845], [0.275, 6.588, 22.033], [5.848, 4.838, 23.852], [4.008, 10.274, 18.135], [9.374, 1.18, 20.076], [4.411, 4.838, 22.323], [5.846, 1.338, 23.854], [2.994, 3.084, 21.84], [3.039, 1.34, 23.803], [6.733, 2.759, 17.789], [8.244, 3.092, 21.843], [1.288, 10.103, 18.249], [5.527, 10.089, 22.034], [1.746, 8.077, 19.607], [4.17, 8.073, 13.046], [2.926, 10.017, 10.174], [7.971, 9.093, 13.35], [5.872, 8.16, 17.17], [1.416, 3.011, 18.318], [1.812, 3.325, 11.96], [4.522, 0.986, 13.619], [0.758, 6.002, 14.767], [6.142, 5.156, 15.528], [0.169, 4.694, 18.472], [8.783, 2.809, 15.225], [4.188, 1.416, 20.194], [1.309, 6.957, 12.294], [3.0, 4.134, 15.111], [2.645, 9.386, 16.261], [0.199, 1.926, 13.611], [2.292, 7.923, 14.361], [9.336, 0.211, 15.234]]}, "structure_after_r2SCAN": {"cell_angstrom": [10.5, 10.5, 29.0], "elements": "O O O Si O O Si Si O O O O O O Si O O Si Si O O O Si O O Si Si Si Si O O O Si Si O O O O O O O O O Si O Si O O O O O O Si Si Si O Si O Si O Si O O Si O Si Si O O O O O O O Hf O O O Hf O O O Hf O O O O Hf Hf Hf O Hf Hf Hf O Hf Hf O Hf O Hf Hf O O O Hf Hf O O O O O Hf O O O Hf O O O Hf Hf O Hf O Hf Hf O O O O O O O O O Hf O O O O O O O O Ta Sr Sr Sr O O Sr Sr O Ta O O O O Sr O O O", "tags": "0010101110110011100001100000111101010111100011001100110001111111000011002121222112111212221121211121112122122111121222122221211111122211222212121111111111111111111", "positions_angstrom": [[1.993, 1.491, 8.739], [4.124, 2.274, 7.342], [10.495, 8.672, 13.258], [9.264, 4.665, 5.818], [4.548, 6.542, 13.334], [5.684, 2.677, 5.311], [6.225, 9.815, 8.65], [3.451, 3.146, 11.252], [0.218, 1.734, 10.808], [8.797, 4.752, 7.373], [2.095, 5.37, 19.123], [6.234, 8.133, 12.027], [2.145, 7.383, 7.802], [10.11, 0.345, 8.495], [6.195, 4.454, 10.858], [4.143, 8.181, 10.852], [3.501, 3.45, 9.625], [0.971, 0.713, 7.732], [4.201, 2.12, 5.736], [4.209, 0.537, 5.374], [8.827, 8.846, 5.828], [6.476, 2.761, 10.732], [9.55, 1.493, 9.674], [0.707, 1.694, 6.449], [6.186, 9.282, 5.807], [2.077, 8.446, 6.57], [9.853, 7.606, 6.137], [4.667, 9.713, 6.195], [6.836, 1.208, 10.908], [2.558, 9.403, 12.315], [9.787, 3.835, 12.107], [6.971, 4.646, 9.335], [0.854, 7.152, 8.767], [8.79, 5.058, 12.543], [7.365, 2.613, 7.442], [4.727, 4.032, 11.856], [4.688, 10.034, 7.784], [5.889, 0.391, 9.799], [0.797, 5.8, 9.694], [0.567, 8.113, 10.083], [6.732, 0.592, 12.352], [10.065, 7.369, 7.764], [2.804, 2.816, 5.163], [7.881, 3.848, 8.359], [8.328, 0.755, 10.386], [9.566, 9.557, 16.051], [1.689, 9.894, 7.174], [1.978, 3.761, 7.44], [9.412, 6.332, 11.637], [5.538, 5.989, 10.544], [3.549, 8.567, 5.894], [7.71, 10.076, 7.831], [10.352, 1.776, 14.91], [0.37, 6.707, 11.031], [2.926, 2.761, 8.309], [8.186, 3.61, 5.145], [1.425, 3.113, 6.055], [6.266, 8.315, 9.257], [0.519, 2.783, 12.046], [8.325, 8.691, 15.59], [5.644, 7.573, 10.611], [7.234, 4.833, 12.102], [8.808, 5.358, 14.107], [1.508, 8.351, 12.985], [9.304, 6.249, 5.401], [7.235, 2.443, 5.819], [7.643, 9.903, 6.22], [7.726, 0.898, 5.529], [9.09, 2.948, 9.144], [3.67, 1.601, 11.53], [0.268, 4.088, 5.484], [0.856, 7.983, 5.586], [8.708, 5.002, 23.462], [7.499, 8.262, 18.983], [2.163, 3.249, 23.086], [10.118, 6.636, 17.94], [8.705, 1.503, 23.458], [0.692, 10.25, 21.701], [10.078, 8.5, 21.988], [4.28, 2.954, 17.59], [6.36, 3.129, 14.392], [0.69, 3.252, 21.699], [5.226, 4.835, 14.059], [0.923, 1.821, 16.129], [9.908, 4.941, 19.876], [3.415, 10.257, 21.503], [9.843, 8.62, 19.843], [2.164, 10.25, 23.089], [2.164, 6.749, 23.082], [7.415, 6.75, 23.09], [4.984, 9.375, 14.221], [3.379, 3.29, 19.423], [4.83, 8.502, 21.985], [3.297, 10.168, 19.386], [3.458, 8.502, 23.455], [8.231, 10.226, 19.264], [8.321, 3.31, 19.314], [3.435, 1.374, 15.41], [7.411, 3.249, 23.087], [9.841, 3.307, 17.959], [5.805, 1.502, 18.118], [0.664, 1.47, 18.305], [1.015, 1.501, 23.515], [4.537, 4.95, 19.845], [3.458, 4.999, 23.453], [10.078, 1.5, 21.987], [0.575, 8.508, 18.31], [6.267, 8.504, 23.515], [5.94, 3.249, 21.697], [0.437, 8.657, 16.194], [7.046, 10.511, 17.661], [1.112, 4.924, 16.347], [2.808, 2.996, 16.152], [3.417, 6.752, 21.499], [3.992, 7.31, 17.435], [5.942, 6.752, 21.7], [4.825, 1.499, 21.987], [1.017, 5.003, 23.512], [7.461, 5.111, 19.094], [8.666, 10.25, 21.504], [7.413, 10.25, 23.087], [10.076, 5.001, 21.988], [8.708, 8.5, 23.46], [7.603, 3.872, 15.659], [1.017, 8.498, 23.513], [3.689, 6.822, 19.259], [8.557, 6.672, 19.455], [9.636, 10.167, 17.638], [4.627, 8.563, 19.903], [2.118, 1.461, 19.695], [7.226, 1.575, 19.627], [8.665, 6.75, 21.504], [0.692, 6.75, 21.693], [6.266, 5.0, 23.512], [4.424, 10.466, 17.777], [9.759, 1.362, 19.748], [4.829, 5.0, 21.983], [6.264, 1.5, 23.513], [3.411, 3.246, 21.5], [3.457, 1.502, 23.463], [7.168, 2.976, 17.402], [8.662, 3.254, 21.503], [1.691, 10.221, 17.992], [5.944, 10.251, 21.694], [2.151, 8.246, 19.408], [4.25, 8.288, 12.936], [3.15, 10.24, 10.171], [8.119, 9.243, 13.158], [6.159, 8.304, 16.906], [1.806, 3.194, 18.077], [1.939, 3.558, 11.77], [4.903, 1.349, 13.628], [0.237, 6.566, 14.933], [6.36, 5.491, 15.532], [0.589, 4.831, 18.13], [9.196, 2.831, 15.078], [4.625, 1.59, 19.834], [1.466, 6.844, 12.199], [3.59, 4.155, 14.773], [2.949, 9.61, 15.949], [0.609, 1.972, 13.459], [2.506, 7.926, 14.205], [9.692, 0.274, 14.968]]}, "run_times": ["melt and quench of 2 cells with the learned potential PET-MAD, 64 runs (163 atoms): 2,571 to 5,003 s each on 4 vCPUs (AMD EPYC, Intel Xeon).", "r²SCAN relaxation, 128 runs (163 atoms): 130 to 856 s each on 16 vCPUs (AMD EPYC, Intel Xeon).", "HSE06 single point, 4 runs (163 atoms): 419 to 709 s each on 16 vCPUs (AMD EPYC, Intel Xeon)."]}